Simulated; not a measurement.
{"formula": "Sr2PdHfO6", "space_group": "Fm-3m", "property": "elastic stiffness", "method": {"name": "r²SCAN, from the stresses under strains of about 1% with the atoms relaxed, at 0 K", "program": "dft", "known_error": "In our tests of r²SCAN on semiconductors and insulators without moments, the bulk modulus was typically 6% from the measured one (167 crystals), and the shear modulus 4%, mostly too high (57)."}, "notes": ["The constants are the independent ones, in Voigt's notation.", "The first three moduli are a polycrystal's, as Hill's means of Reuss's and Voigt's bounds, and they give the sound speeds and the Debye temperature. The hydrostatic bulk modulus is a single crystal's, in the limit of zero pressure. The minimum conductivity is Cahill's estimate of what vibrations alone would carry in the same solid fully disordered, at high temperature, and isn't the crystal's.", "An elastically stable crystal can still have unstable vibrations.", "The values leave out spin–orbit coupling.", "The remaining notes are on the crystal's structure and ground state.", "In our tests on compounds of Rh, Ir, Pd, Pt or Au with oxygen or a halogen, the gap in r²SCAN was typically 30 to 50% narrower than HSE06's, which may itself be too wide."], "structure": {"cell": {"a": 8.019}, "sites": [["Sr", "8c", 0.25, 0.25, 0.25], ["Pd", "4a", 0, 0, 0], ["Hf", "4b", 0.5, 0.5, 0.5], ["O", "24e", 0.246, 0, 0]], "relaxed_in": "r²SCAN", "starting_structure": "a calculated one from the Alexandria database"}, "values": {"bulk_modulus_GPa": 176, "shear_modulus_GPa": 101, "young_modulus_GPa": 255, "poisson_ratio": 0.26, "elastically_stable": true, "elastic_constants_GPa": {"C11": 374, "C12": 77.5, "C44": 78.2}, "density_g_per_cm3": 7.16, "hydrostatic_bulk_modulus_GPa": 176, "bulk_modulus_bounds_GPa": [176, 176], "shear_modulus_bounds_GPa": [96.5, 106], "universal_anisotropy_index": 0.51, "bulk_over_shear_modulus": 1.74, "young_moduli_along_x_y_z_GPa": [348, 348, 348], "linear_compressibilities_along_x_y_z_per_TPa": [1.89, 1.89, 1.89], "longitudinal_sound_speed_km_per_s": 6.6, "transverse_sound_speed_km_per_s": 3.76, "mean_sound_speed_km_per_s": 4.18, "debye_temperature_K": 531, "minimum_lattice_thermal_conductivity_W_per_m_K": 1.4}, "ground_state": {"method": "r²SCAN", "program": "dft", "energy_above_hull_meV_per_atom": 14, "magnetic_order": "none"}, "notes_on_the_results": {"notes": ["The remaining notes are on the crystal's structure and ground state.", "The crystal lies 14 meV per atom above another structure of this formula, one built by analogy with a form of Sr₂HfSnO₆, in space group P2_1/c."]}, "run_times": {"this_property": ["r²SCAN relaxation in a fixed cell for the elastic constants, 2 runs (10 atoms, 5×5×5 k-mesh, 4 steps): 18 to 19 s each on 4 vCPUs (AMD EPYC)."]}}